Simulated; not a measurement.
{"formula": "Na2MnFe2(PO4)3", "space_group": "C2/c", "property": "electric field gradients and quadrupole couplings", "method": {"name": "r²SCAN+U (U = 1.7 eV on Mn and 2.5 eV on Fe)", "program": "dft", "known_error": "In our tests on 74 crystals, none a known magnet or with a U, 83 quadrupole couplings lay typically 10% from the measured ones, but small ones can be far off, and in four salts with nearly degenerate d orbitals Fe's Mössbauer splittings were mostly 1.6 to 3 times too large."}, "notes": ["The gradients are for atoms at rest. Vzz is the tensor's principal value of largest size. A coupling is the size of eQVzz/h, for the isotope's tabulated quadrupole moment Q (Stone, IAEA, INDC(NDS)-0833, 2021). A site's number counts its element's sites in the structure's order.", "The gradients are those of the magnetic state, whose order, uneven filling of the orbitals or slight distortion can give a site a gradient or an asymmetry that the structure's symmetry forbids. Where it makes a site's atoms differ, the largest is given. An NQR line leaves out the hyperfine field of that order, which would split it.", "The remaining notes are on the crystal's structure and ground state.", "In our tests on oxides, the gap in r²SCAN with a U missed measured ones by 0.5 eV on average, and was about as often too wide as too narrow.", "r²SCAN+U can choose the wrong magnetic order, or give one to a crystal that really has none."], "values": {"sites": {"Na1": {"Vzz_1e21_V_per_m2": 1.43, "asymmetry": 0.71, "Vzz_axis": "at 74° to its shortest bond (to O)", "isotope": "23Na", "quadrupole_coupling_size_MHz": 3.59, "highest_NQR_line_MHz": 1.94}, "Na2": {"Vzz_1e21_V_per_m2": -1.35, "asymmetry": 0.78, "Vzz_axis": "at 15° to its shortest bond (to O)", "isotope": "23Na", "quadrupole_coupling_size_MHz": 3.39, "highest_NQR_line_MHz": 1.86}, "Mn": {"Vzz_1e21_V_per_m2": 3.16, "asymmetry": 0.58, "isotope": "55Mn", "quadrupole_coupling_size_MHz": 25.2, "highest_NQR_line_MHz": 7.14}, "Fe": {"Vzz_1e21_V_per_m2": 6.33, "asymmetry": 0.3}, "P1": {"Vzz_1e21_V_per_m2": -0.4, "asymmetry": 0.66}, "P2": {"Vzz_1e21_V_per_m2": -1.69, "asymmetry": 0.35}, "O1": {"Vzz_1e21_V_per_m2": 8.54, "asymmetry": 0.31, "isotope": "17O", "quadrupole_coupling_size_MHz": 5.28, "highest_NQR_line_MHz": 1.56}, "O2": {"Vzz_1e21_V_per_m2": 8.87, "asymmetry": 0.29, "isotope": "17O", "quadrupole_coupling_size_MHz": 5.49, "highest_NQR_line_MHz": 1.62}, "O3": {"Vzz_1e21_V_per_m2": 8.82, "asymmetry": 0.17, "isotope": "17O", "quadrupole_coupling_size_MHz": 5.46, "highest_NQR_line_MHz": 1.63}, "O4": {"Vzz_1e21_V_per_m2": 9.15, "asymmetry": 0.61, "isotope": "17O", "quadrupole_coupling_size_MHz": 5.66, "highest_NQR_line_MHz": 1.6}, "O5": {"Vzz_1e21_V_per_m2": 9.19, "asymmetry": 0.37, "isotope": "17O", "quadrupole_coupling_size_MHz": 5.69, "highest_NQR_line_MHz": 1.66}, "O6": {"Vzz_1e21_V_per_m2": 9.66, "asymmetry": 0.63, "isotope": "17O", "quadrupole_coupling_size_MHz": 5.98, "highest_NQR_line_MHz": 1.68}}}, "structure": {"cell": {"a": 11.897, "b": 12.506, "c": 6.535, "beta": 114.01}, "sites": [["Na", "4a", 0, 0, 0], ["Na", "4e", 0, 0.4817, 0.25], ["Mn", "4e", 0, 0.7698, 0.25], ["Fe", "8f", 0.221, 0.3374, 0.627], ["P", "4e", 0, 0.2123, 0.25], ["P", "8f", 0.2347, 0.3936, 0.1191], ["O", "8f", 0.0432, 0.2841, 0.4615], ["O", "8f", 0.1011, 0.1373, 0.2478], ["O", "8f", 0.1285, 0.096, 0.8299], ["O", "8f", 0.1636, 0.3359, 0.8921], ["O", "8f", 0.1706, 0.4978, 0.6059], ["O", "8f", 0.2223, 0.326, 0.3085]], "relaxed_in": "r²SCAN+U (U = 1.7 eV on Mn and 2.5 eV on Fe)", "starting_structure": "a calculated one from the Materials Cloud three-dimensional crystals database, as copied in the data set Massive Atomic Diversity"}, "ground_state": {"method": "r²SCAN+U", "program": "dft", "energy_above_hull_meV_per_atom": 0, "magnetic_order": "antiferromagnetic"}, "run_times": {"this_property": ["r²SCAN+U single point with electric field gradients (80 atoms, 48 k-points, spin-polarised): 10 min on 16 vCPUs (AMD EPYC)."]}}